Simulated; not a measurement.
{"step": "CH2NH* → CHNH* + H*", "face": "ScSi(010)", "about": "Part of a network of reactions for the thermal atomic layer deposition of ScSi on itself. The slab was cut from the crystal at rev-vdW-DF2's lattice (a = 3.975, b = 9.870, c = 3.658 Å), and is 7.6 Å thick, with its lowest 50% of atoms held and Sc and Si outermost. In rev-vdW-DF2 it had the lowest surface energy of 26 endings of 9 low-index faces that aren't polar, each in its smallest cell, at chemical potentials midway between those of the film's equilibria with its two neighbouring solids. In rev-vdW-DF2's tests of this slab with Cl, CO and an adatom, a finer k-mesh than the energies' moved an energy of adsorption by up to 0.01 eV (0.6%), a wider cell (where the site was the same) by 0.007 eV (0.3%), and more held layers by 0.02 eV (1.1%), where the percentages are of those energies' mean size. Its low work function can bring the program's warning of density in the vacuum, but 7.5 Å more vacuum moved the energies of HN(CH₃)₂, CH₃ and Br by at most 0.001 eV (0.1% of their binding).", "method": "Plane-wave PAW DFT in our DFT code. rev-vdW-DF2 made the structures and vibrations, from starts that learned potentials proposed, and r²SCAN+rVV10, optB88-vdW and RPBE are single points on those structures. optB88-vdW is close kin to rev-vdW-DF2, so their agreement shows little, and RPBE has no dispersion, so it binds large fragments too weakly. A star marks what is adsorbed. Each fragment is alone in its cell on a clean face, where a film that grows is crowded and rough. Energies are electronic, with no zero-point energy unless they say so. The slab is Sc32Si32, with its lowest 32 atoms held, in a cell of 1.16 nm² by 25 Å, with a dipole correction. Its k-mesh is 2×2 shifted for structures and 3×3 for energies, which are extrapolated from a Gaussian smearing of 0.2 eV. Each energy had a search for lower electronic states. rev-vdW-DF2's also tested for a magnet, and the other methods have spin only where it found one. Wavenumbers are with the slab held still, so by the reduced mass the stretch of a bond to one of its atoms is too low, by up to about half where that atom is much the lighter. Reactants and products are each at their lowest found, and apart, from runs that aren't among those timed here. Free molecules and solids were relaxed in rev-vdW-DF2 too, in cells and meshes of their own, and each method has one cutoff for them and the slab. Atoms count as bonded within 1.22 times the sum of their covalent radii plus 0.1 Å, and hollows of different stacking aren't told apart.", "search": "The learned potential PET-MAD began 18 scans and 40 guesses with the bonds half made, and refined the lowest, which it also tried at 24 other places. Another learned potential climbed from 32 copies of the lowest tops. DFT tried 4 of the lowest paths, and a lower one may exist. Moves between sites and conformers are taken to be faster than the step. One calculator jumped between all these structures, which is the likely cause of any warning on its trajectory's energy.", "known_errors": ["Against 15 barriers of small molecules on Ru, Rh, Ir and NiAl, derived from measurements (three are those of functionals that match molecular beams, one of them RPBE), the mean absolute error was 0.41 eV (46% of the mean size) in rev-vdW-DF2, 0.50 (55%) in r²SCAN+rVV10, 0.35 (39%) in optB88-vdW and 0.16 (18%) in RPBE. On average rev-vdW-DF2 put the 7 from the gas 0.56 eV (77%) too low, the 5 splittings on the surface 0.29 eV (31%) too low and the 3 recombinations 0.28 eV (22%) too high. In rev-vdW-DF2, 29 differences between them of over 0.2 eV (0.87 on average) were 58% off, and 86% had the right sign. So rev-vdW-DF2 missed our pass mark (0.2 eV and 25%, with differences under 50% off and 85% right in sign). RPBE met it. Trends between faces are barely tested. No measured case had a halogen, a precursor or a large ligand, or was on Mo or a silicide.", "A random 162 steps were searched again on PET-MAD alone, about three times as hard and from another seed. In rev-vdW-DF2 its top was over 0.1 eV lower (about 14% of a typical barrier) in 24, and that much higher in 11. Only 10 of the lower ones were converged saddles that lead to the products, and those were at most 0.5 eV lower.", "As a test of the program alone, VASP made r²SCAN+rVV10 single points on the same structures for 1099 steps of smaller fragments without spin. Its barriers differed from our DFT code's by a mean 0.004 eV (0.6% of their mean size), and by at most 0.03."], "outcome": "The top is a saddle that was converged on DFT's forces, with a negative curvature along its mode. DFT relaxations from its two sides gave the structures before and after it. Those could stop at 0.05 eV/Å, so either may be a shelf and no true minimum.", "top_above_the_reactants_eV": {"rev-vdW-DF2": 0.73, "r²SCAN+rVV10": 0.8, "optB88-vdW": 0.72, "RPBE": 0.79, "range": "0.08 eV, 11% of their mean size (0.08 eV without RPBE)"}, "top_above_the_free_molecule_eV": {"rev-vdW-DF2": -1.02, "r²SCAN+rVV10": -1.08, "optB88-vdW": -1.08, "RPBE": -0.36, "range": "0.72 eV, 81% of their mean size (0.06 eV without RPBE)", "signs": "agree"}, "reaction_energy_eV": {"rev-vdW-DF2": -0.02, "r²SCAN+rVV10": -0.02, "optB88-vdW": -0.02, "RPBE": 0.19, "range": "0.21 eV, of values near zero (0.00 eV without RPBE)", "signs": "too near zero to tell"}, "rates": {"about": "By transition-state theory, at kT/h over the highest in free energy of the top and the two sides, with no tunnelling, diffusion or count of equivalent paths. Where two fragments meet, a constant is per site, and is to be multiplied by both coverages. The adsorbate's atoms vibrate harmonically on a rigid slab, with imaginary modes and those under 50 cm⁻¹ raised to that, which understates the entropy of what is loosely bound.", "°C": [200, 300, 400], "forward": {"rev-vdW-DF2_zero_point_change_to_the_top_eV": -0.14, "rev-vdW-DF2_prefactor_over_the_top_at_300_°C_per_s": "8.0e+12", "log10_rate_constant_per_s": {"rev-vdW-DF2": [6.6, 7.7, 8.6], "r²SCAN+rVV10": [5.8, 7.1, 8.0], "optB88-vdW": [6.6, 7.8, 8.6], "RPBE": [5.9, 7.2, 8.1], "range": [0.8, 0.7, 0.6], "range_without_RPBE": [0.8, 0.7, 0.6]}}, "backward": {"rev-vdW-DF2_zero_point_change_to_the_top_eV": -0.02, "rev-vdW-DF2_prefactor_over_the_top_at_300_°C_per_s": "1.6e+13", "log10_rate_constant_per_s": {"rev-vdW-DF2": [5.4, 6.8, 7.8], "r²SCAN+rVV10": [4.6, 6.2, 7.3], "optB88-vdW": [5.4, 6.8, 7.8], "RPBE": [7.0, 8.1, 8.9], "range": [2.4, 1.9, 1.6], "range_without_RPBE": [0.8, 0.6, 0.5]}}, "from_the_gas": {"about": "Of an ideal gas that is trapped at every collision, and then either leaves or takes this step, on 15 sites a nm².", "collisions_per_site_and_s_at_10_Pa": [15000.0, 14000.0, 13000.0], "log10_chance_per_collision": {"rev-vdW-DF2": [0.0, 0.0, 0.0], "r²SCAN+rVV10": [0.0, 0.0, 0.0], "optB88-vdW": [0.0, 0.0, 0.0], "RPBE": [0.0, -0.1, -0.4], "range": [0.0, 0.1, 0.4], "range_without_RPBE": [0.0, 0.0, 0.0]}}}, "in_rev-vdW-DF2": {"apart": {"CH2NH*": "C to 2 Sc; N to 1 Sc", "CHNH*": "C to 2 Sc and 1 Si; N to 2 Sc", "H*": "H to 2 Sc"}, "along_the_path": {"before": {"eV_against_the_top_on_the_structures_mesh": -0.59, "parting_C1–H2_Å": 1.14, "bonded": "C to 2 Sc; H to 1 Sc; N to 1 Sc"}, "top": {"eV_against_the_top_on_the_structures_mesh": 0.0, "parting_C1–H2_Å": 1.8, "bonded": "C to 2 Sc; H to 1 Sc; N to 1 Sc"}, "after": {"eV_against_the_top_on_the_structures_mesh": -0.21, "parting_C1–H2_Å": 2.85, "bonded": "C to 2 Sc; H to 2 Sc; N to 1 Sc"}}, "at_the_top": {"bonds_to_the_slab_Å": {"C1–Sc(s)": [2.23, 2.62], "H2–Sc(s)": [1.99], "N4–Sc(s)": [2.15]}, "own_bonds_Å": {"C1–H3": 1.13, "C1–N4": 1.33, "N4–H5": 1.02}, "bader_charge_e": -1.22, "bader_charges_e": {"C1": 0.15, "H2": -0.42, "H3": -0.03, "N4": -1.26, "H5": 0.34}, "work_function_eV": {"clean": 2.93, "with_it": 2.99}, "d_band_centre_of_the_bonded_atoms_when_clean_eV": 1.38, "largest_move_of_a_slab_atom_Å": 0.28, "wavenumbers_cm-1": "712i 104 191 264 323 389 549 671 888 1052 1156 1269 1321 2686 3337", "structure_Å": "C1 0.00 0.00 1.78; H2 -1.75 -0.30 1.48; H3 -0.11 0.80 2.57; N4 0.71 -1.07 2.14; H5 0.96 -1.17 3.13; Sc(s) -1.13 1.07 0.18; Sc(s) 1.61 -1.34 0.21"}}, "notes": ["No barrier was sought between the gas and its adsorbed state."], "run_times": ["a search for a fragment's poses with the learned potential PET-MAD (69 atoms): 149 s on 16 vCPUs (AMD EPYC).", "a search for a step's saddles with the learned potential PET-MAD (69 atoms): 474 s on 16 vCPUs (Intel Xeon).", "rev-vdW-DF2 search for a saddle and its ends in our DFT code, with the learned potential PET-MAD choosing the steps, 2 runs (69 atoms): 318 to 437 s each on 16 vCPUs (AMD EPYC).", "rev-vdW-DF2 relaxation of a slab in our DFT code (64 atoms): 66 s on 16 vCPUs (Intel Xeon).", "rev-vdW-DF2 single point on a slab in our DFT code, with a search for lower electronic states, 3 runs (64 to 69 atoms): 26 to 593 s each on 16 vCPUs (AMD EPYC, Intel Xeon).", "r²SCAN+rVV10 single point on a slab in our DFT code, with a search for lower electronic states, 2 runs (64 to 69 atoms): 99 to 111 s each on 16 vCPUs (AMD EPYC).", "optB88-vdW single point on a slab in our DFT code, with a search for lower electronic states, 2 runs (64 to 69 atoms): 34 to 53 s each on 16 vCPUs (AMD EPYC).", "RPBE single point on a slab in our DFT code, with a search for lower electronic states, 2 runs (64 to 69 atoms): 47 to 48 s each on 16 vCPUs (Intel Xeon).", "searches for saddles and their ends with a learned potential, and not DFT (69 atoms): 27 s on one shared H100.", "rev-vdW-DF2 force constants of an adsorbate by finite differences in our DFT code (69 atoms): 354 s on 16 vCPUs (AMD EPYC)."]}